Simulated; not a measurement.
{"formula": "EuBi2", "space_group": "Cmcm", "property": "electric field gradients and quadrupole couplings", "method": {"name": "r²SCAN+rVV10", "program": "dft", "known_error": "In our tests on 74 crystals, none a known magnet or with a U, 83 quadrupole couplings lay typically 10% from the measured ones, but small ones can be far off, and in four salts with nearly degenerate d orbitals Fe's Mössbauer splittings were mostly 1.6 to 3 times too large."}, "notes": ["The gradients are for atoms at rest. Vzz is the tensor's principal value of largest size. A coupling is the size of eQVzz/h, for the isotope's tabulated quadrupole moment Q (Stone, IAEA, INDC(NDS)-0833, 2021, and for Bi arXiv:2503.19488). A site's number counts its element's sites in the structure's order. The gradients are calculated with harder PAW data than usual, which can change the gradients at elements other than Bi by about a tenth.", "Spin–orbit coupling is left out, which can move the gradients at and beside Eu and Bi. In our tests it moved some heavy elements' by next to nothing, and Bi's in Bi₂Se₃ by over half.", "We haven't compared a gradient at Eu with measurement, so the known error doesn't cover it.", "The gradients are those of the magnetic state, whose order, uneven filling of the orbitals or slight distortion can give a site a gradient or an asymmetry that the structure's symmetry forbids. Where it makes a site's atoms differ, the largest is given. An NQR line leaves out the hyperfine field of that order, which would split it.", "The remaining notes are on the crystal's structure and ground state.", "r²SCAN can make the volume of a compound of divalent Eu 5% too small."], "caution": "Some of these results are doubtful; see the notes after them.", "structure": {"cell": {"a": 4.764, "b": 17.229, "c": 4.556}, "sites": [["Eu", "4c", 0, 0.1009, 0.25], ["Bi", "4c", 0, 0.436, 0.25], ["Bi", "4c", 0, 0.7459, 0.25]], "relaxed_in": "r²SCAN+rVV10", "starting_structure": "a calculated one from the Materials Project"}, "values": {"sites": {"Eu": {"Vzz_1e21_V_per_m2": 0.89, "asymmetry": 0.89, "isotope": "151Eu", "quadrupole_coupling_size_MHz": 19.5, "highest_NQR_line_MHz": 5.24}, "Bi1": {"Vzz_1e21_V_per_m2": -81.0, "asymmetry": 0.63, "Vzz_axis": "along a", "isotope": "209Bi", "quadrupole_coupling_size_MHz": 826, "highest_NQR_line_MHz": 133}, "Bi2": {"Vzz_1e21_V_per_m2": -67.6, "asymmetry": 0.02, "Vzz_axis": "along b", "isotope": "209Bi", "quadrupole_coupling_size_MHz": 690, "highest_NQR_line_MHz": 115}}}, "ground_state": {"method": "r²SCAN+rVV10", "program": "dft", "energy_above_hull_meV_per_atom": 0, "magnetic_order": "antiferromagnetic"}, "notes_on_the_results": {"notes": ["By Löwdin's projections, Bi1's p orbital along the axis of Vzz holds 1.32 electrons, and the two across it 0.98 each on average; Bi2's p orbital along the axis of Vzz holds 1.29 electrons, and the two across it 0.99 each on average. These counts move charge from anions to cations, so they compare only between sites with like neighbours, and to about 0.03 electron. In our tests such counts followed large changes of a gradient, but not always those of about 10%.", "At Eu, a coarser mesh of k-points may change the gradient by up to a quarter, or by 0.04 × 10²¹ V/m² where it is small.", "Where the asymmetry is near 1, Vzz's sign and axis say little.", "The remaining notes are on the crystal's structure and ground state.", "r²SCAN puts europium's filled 4f states too high, which often closes a gap. In that functional the crystal's electrons nearly fill whole bands, so the real one may well be a semiconductor.", "r²SCAN+rVV10 can choose the wrong magnetic order in a metal."]}, "run_times": {"this_property": ["r²SCAN+rVV10 single point with electric field gradients, 2 runs (12 atoms, spin-polarised, 800 eV cutoff): 2.6 min (252 k-points) and 14 min (490 k-points) on 16 vCPUs (AMD EPYC).", "r²SCAN+rVV10 single point (12 atoms, 288 k-points, spin-polarised): 76 s on 16 vCPUs (AMD EPYC).", "Together these used 4.7 vCPU-hours."]}}